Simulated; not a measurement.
{"formula": "Y5NiSe4", "space_group": "I4/m", "property": "magnetic moments under pressure", "method": {"name": "r²SCAN, from cells of slightly less and more volume with the shape and atoms relaxed, at 0 K", "program": "dft", "known_error": "In our tests of r²SCAN on three strongly magnetic metals, the net moment's fall with pressure was within 12% of the measured one in two of them, but three times too small in YFe₂, and in 29 crystals whose d ln m/d ln V was 1 or more, another meta-GGA found no magnetic order in half, and typically differed by a factor of two in the rest."}, "caution": "The crystal's structure or ground state is in some doubt; see the notes after the results.", "values": {"log_moment_slope_with_log_volume": 10.7, "hydrostatic_bulk_modulus_GPa": 67.6}, "structure": {"cell": {"a": 9.085, "c": 5.8}, "sites": [["Y", "2a", 0, 0, 0], ["Y", "8h", 0.2237, 0.4062, 0], ["Ni", "2b", 0, 0, 0.5], ["Se", "8h", 0.0922, 0.694, 0]], "relaxed_in": "r²SCAN", "starting_structure": "a calculated one from the Alexandria database"}, "ground_state": {"method": "r²SCAN", "program": "dft", "energy_above_hull_meV_per_atom": 33, "magnetic_order": "ferromagnetic", "kind_of_order_is_decided_in_this_method": false}, "notes_on_the_results": {"notes": ["With 2% less and more volume (steps of 0.02 in ln V), and the shape and atoms relaxed, in the same magnetic order, the pressure changes by +1.41 and −1.29 GPa, which is a bulk modulus of 67.6 GPa. Each 1% of volume changes a by 0.35% and c by 0.30%.", "The integral of the spin density's size, which is 0.12 μB per atom, changes by −25.54% when squeezed and by +17.31% when stretched, so d ln m/d ln V is 10.71. The net moment changes by −0.199 and +0.121 μB per formula unit.", "The remaining notes are on the crystal's structure and ground state.", "The magnetic order is undecided, since no order with opposed spins was tried. DFT often gives a metal weak moments that the real one lacks, so this one's may not be real."]}, "run_times": {"this_property": ["r²SCAN relaxation in a fixed cell, 5 runs (10 atoms, 360 k-points, spin-polarised): from 20 s (1 step) to 44 s (4 steps) on 16 vCPUs (AMD EPYC), summing to 2.7 min."]}}